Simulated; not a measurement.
{"formula": "Lu2CI2", "space_group": "R-3m", "property": "spin–orbit splittings at the band edges", "method": {"name": "r²SCAN with spin–orbit coupling", "program": "dft", "known_error": "In our tests on 11 semiconductors with no atom heavier than tellurium, r²SCAN's split-off energies were typically 5% under the measured ones (in Carrier and Wei, arXiv:cond-mat/0403409), while its gaps are usually too narrow, and its spin splittings have had only one test against measurement (Sakano et al., arXiv:1205.3005)."}, "notes": ["The bands, and so the gap, were made self-consistent with spin–orbit coupling, with no atom moved.", "The crystal has an inversion, which with time reversal keeps every level twofold, so no band's spins are split.", "Coordinates of k are in the reciprocal axes of the conventional cell.", "The remaining notes are on the crystal's structure and ground state.", "With spin–orbit coupling a gap in r²SCAN+rVV10 is usually too narrow, so it needn't be nearer the real one than the gap without."], "caution": "The crystal's structure or ground state is in some doubt; see the notes after the results.", "structure": {"cell": {"a": 3.76, "c": 30.87}, "sites": [["Lu", "6c", 0, 0, 0.3739], ["C", "3a", 0, 0, 0], ["I", "6c", 0, 0, 0.2243]], "relaxed_in": "r²SCAN+rVV10", "starting_structure": "a calculated one, made by putting other elements into a structure from the Materials Project or the Crystallography Open Database and relaxing it with the learned potential PET-OMat"}, "values": {"r²SCAN_gap_without_the_coupling_eV": 0.68, "r²SCAN_gap_with_the_coupling_eV": 0.4, "valence_top_at": "Γ", "conduction_bottom_at": "zone-boundary point k = (0.5, 0, 0.5)", "valence_spin_splitting_meV": 0, "valence_spin_splitting_coefficient_α_eV_Å": 0, "conduction_spin_splitting_meV": 0, "conduction_spin_splitting_coefficient_α_eV_Å": 0}, "ground_state": {"method": "r²SCAN+rVV10", "program": "dft", "energy_above_hull_meV_per_atom": 0, "magnetic_order": "none"}, "notes_on_the_results": {"notes": ["Without the coupling, neither edge is a threefold level that lies clear of the other bands, so no split-off energy is given.", "The remaining notes are on the crystal's structure and ground state.", "At its size, the gap in r²SCAN+rVV10 is typically 20 to 40% too narrow, by our tests, and can be under half the real one."]}, "run_times": {"this_property": ["r²SCAN single point, 2 runs (5 atoms): 8 s (100 k-points) and 16 s (432 k-points) on 4 vCPUs (Intel Xeon).", "r²SCAN single point with band energies, 2 runs (5 atoms, 169 k-points): 9 s (bands at 8 k-points) and 19 s (bands at 112 k-points) on 4 vCPUs (Intel Xeon).", "r²SCAN+SOC single point with band energies (5 atoms, 121 k-points, with a search for the band edges over many further k-points): 9 s on 16 vCPUs (Intel Xeon).", "Together these used 5.9 vCPU-minutes."]}}